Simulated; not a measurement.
{"formula": "Np2Pd2In", "space_group": "P4/mbm", "property": "relaxed structure and formation energy", "method": {"name": "r²SCAN", "program": "dft", "known_error": "On compounds of Pa to Cm in our tests, with or without rVV10, it missed over 50 measured formation enthalpies by 0.07 to 0.08 eV per atom and 147 volumes by 2.2% on average."}, "notes": ["A learned potential took the relaxation's first steps, and DFT finished it. No distortion of lower symmetry was looked for, except any that an order of spins or orbitals brings, so the crystal may be unstable against one.", "The values with spin–orbit coupling rest on a further run, with no atom moved and the spins started along c. All the others leave it out. With Pa to Cm we haven't tested the coupling's effect on the formation energy against measurement, and it can differ much between functionals and between programs.", "The hull is built from a list of measured and predicted phases of these elements, in the same method. Most of those were relaxed by a learned potential and then loosely by DFT, which in a few left the potential's cell as it was.", "In our tests the cohesive energies of 22 transition metals missed by 0.4 eV per atom on average, and a compound carries its elements' errors in proportion.", "In our tests the cohesive energies of Th to Cm missed by up to 1 eV per atom.", "The states at the Fermi level are averaged over about 0.1 eV.", "Our list of phases has no other structure of this formula, so none was compared.", "A partly filled 5f shell has several states in r²SCAN, and a calculation can end in one that is up to 0.1 eV per atom above the lowest, with another gap and another ranking of the magnetic orders. In our tests, r²SCAN's volumes for metals with moments on uranium, plutonium or americium ran from 6% too small to 15% too large.", "The moments on neptunium are the spins alone, without the orbital moment, which opposes the spin and is usually as large or larger. The real moments on neptunium, and their order, may be quite different, and in many such metals they vanish.", "Neptunium has no stable isotope, so this crystal is radioactive.", "DFT can miss strong correlation in the 5f bands of neptunium, so the real states at the Fermi level may be quite different.", "r²SCAN can give a metal moments that are too large, or that the real one lacks, and can choose the wrong order."], "caution": "Some of these results are doubtful; see the notes after them.", "structure": {"cell": {"a": 7.738, "c": 3.858}, "sites": [["Np", "4g", 0.1762, 0.6762, 0], ["Pd", "4h", 0.3723, 0.8723, 0.5], ["In", "2b", 0, 0, 0.5]], "relaxed_in": "r²SCAN", "before_relaxation": {"source": "a calculated one from the Materials Project", "space_group": "P4/mbm", "cell": {"a": 7.669, "c": 3.811}, "sites": [["Np", "4g", 0.1725, 0.6725, 0], ["Pd", "4h", 0.37, 0.87, 0.5], ["In", "2b", 0, 0, 0.5]]}}, "values": {"formation_energy_eV_per_atom": -0.682, "energy_above_hull_meV_per_atom": 0, "cohesive_energy_eV_per_atom": 4.55, "band_gap_eV": 0.0, "states_at_fermi_level_per_eV_per_atom": 0.54, "unenhanced_sommerfeld_coefficient_mJ_per_K2_per_mol_of_atoms": 1.28, "density_g_per_cm3": 11.53, "volume_Å3_per_atom": 23.1, "magnetic_order": "antiferromagnetic", "kind_of_order_is_decided_in_this_method": true, "net_moment_μB_per_formula_unit": 0.0, "formation_energy_with_spin_orbit_eV_per_atom": -0.631, "band_gap_with_spin_orbit_eV": 0.0, "states_at_fermi_level_with_spin_orbit_per_eV_per_atom": 0.61, "dimensions_of_bonding": 3, "is_polar": false, "nearest_neighbours_Å": {"Pd–Pd": 2.79, "Np–Pd": 2.89, "Pd–In": 3.05}, "neighbours": {"Np": "6 Pd (2 at 2.89 and 4 at 3.06 Å) and 4 In at 3.44 Å", "Pd": "1 Pd at 2.79 Å, 6 Np (2 at 2.89 and 4 at 3.06 Å) and 2 In at 3.05 Å", "In": "4 Pd at 3.05 Å and 8 Np at 3.44 Å"}, "shortest_distances_of_other_pairs_Å": {"Np–Np": 3.86, "In–In": 3.86}, "lowest_mixture_of_other_formulas": [{"formula": "Np3Pd5", "space_group": "P-62m", "share_of_atoms": 0.64, "formation_energy_eV_per_atom": -0.691, "structure_is_by_analogy": true}, {"formula": "NpIn", "space_group": "P4/mmm", "share_of_atoms": 0.2, "formation_energy_eV_per_atom": -0.356, "structure_is_by_analogy": true}, {"formula": "Np3In5", "space_group": "Cmcm", "share_of_atoms": 0.16, "formation_energy_eV_per_atom": -0.376, "structure_is_by_analogy": true}], "energy_above_that_mixture_meV_per_atom": -108}, "notes_on_the_results": {"notes": ["The formation energy is relative to α-Np, fcc Pd (ferromagnetic in r²SCAN, unlike the real metal; the moments lower that metal by about 10 meV per Pd atom) and tetragonal In.", "The relaxed crystal is itself among the listed phases, one from the Materials Project, and the Materials Project or the COD lists a sample in its space group.", "In its magnetic order, a distortion strains the crystal by up to 0.3%, which is averaged out in the structure that is given."]}, "run_times": {"relaxation_and_ground_state": ["r²SCAN single point, 6 runs (10 atoms, spin-polarised): from 37 s (54 k-points) to 8.8 min (180 k-points, light settings) on 4 vCPUs (AMD EPYC), summing to 19 min.", "r²SCAN single point, 13 runs (spin-polarised): from 53 s to 6.5 min (both of those: 20 atoms, 96 k-points, light settings) on 16 vCPUs (AMD EPYC), summing to 25 min.", "r²SCAN relaxation, 4 runs (spin-polarised): from 2.4 min (10 atoms, 160 k-points, 10 steps) to 14 min (20 atoms, 96 k-points, 14 steps) on 16 vCPUs (AMD EPYC), summing to 36 min.", "r²SCAN single point with band energies (20 atoms, 200 k-points, bands at 91 k-points, spin-polarised): 3.7 min on 16 vCPUs (AMD EPYC).", "r²SCAN single point with density of states (20 atoms, 54 k-points, 432-point k-mesh for the density of states, spin-polarised): 2.1 min on 16 vCPUs (AMD EPYC).", "r²SCAN+SOC single point with density of states, with its SCF unconverged (20 atoms, 54 k-points, 432-point k-mesh for the density of states): 36 min on 16 vCPUs (AMD EPYC).", "r²SCAN+SOC single point with density of states (20 atoms, 54 k-points, 432-point k-mesh for the density of states): 44 min on 32 vCPUs (AMD EPYC).", "Together these used 52 vCPU-hours."]}}